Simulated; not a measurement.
{"formula": "Ba2MgBiAs", "space_group": "Cmc2_1", "property": "band gap", "method": {"name": "HSE06, without phonons or spin–orbit coupling, but for the values that name the coupling", "program": "dft", "known_error": "In our tests on 56 compounds of Tl, Pb or Bi, HSE06 without spin–orbit coupling missed the measured gap by 0.5 eV on average, and was usually too wide."}, "notes": ["The change that spin–orbit coupling makes to the gap is from HSE06 made self-consistent with it.", "In our tests on 16 gaps under 4 eV, HSE06 with the coupling was 0.2 eV narrower than measured on average, and it can be 1 eV narrower in an ionic crystal.", "The remaining notes are on the crystal's structure and ground state.", "The ground state's two gaps alone don't show whether spin–orbit coupling has inverted the bands."], "caution": "Some of these results are doubtful; see the notes after them.", "values": {"band_gap_eV": 0.78, "gap_type": "direct", "valence_top_at": "Γ", "conduction_bottom_at": "Γ", "least_direct_gap_eV": 0.78, "band_gap_with_spin_orbit_eV": 0.53, "gap_type_with_spin_orbit": "indirect, but nearly direct", "least_direct_gap_with_spin_orbit_eV": 0.55}, "structure": {"cell": {"a": 4.736, "b": 17.723, "c": 8.577}, "sites": [["Ba", "4a", 0, 0.041, 0], ["Ba", "4a", 0, 0.2171, 0.3622], ["Mg", "4a", 0, 0.404, 0.153], ["Bi", "4a", 0, 0.4322, 0.7996], ["As", "4a", 0, 0.1644, 0.726]], "relaxed_in": "r²SCAN+rVV10", "starting_structure": "a calculated one from the Open Quantum Materials Database"}, "ground_state": {"method": "r²SCAN+rVV10", "program": "dft", "energy_above_hull_meV_per_atom": 23, "band_gap_eV": 0.62, "band_gap_with_spin_orbit_eV": 0.42, "magnetic_order": "none"}, "notes_on_the_results": {"notes": ["In so narrow a gap the coupling may have inverted the bands, which this calculation doesn't check."]}, "run_times": {"this_property": ["HSE06 single point with band energies, 3 runs (10 atoms): from 22 s (10 k-points, bands at 5 k-points) to 40 s (36 k-points, bands at 5 k-points) on 16 vCPUs (AMD EPYC), summing to 1.7 min.", "HSE06+SOC single point with band energies (10 atoms, 36 k-points, bands at 2 k-points): 3.6 min on 32 vCPUs (AMD EPYC).", "Together these used 2.4 vCPU-hours."]}}